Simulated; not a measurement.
{"formula": "WS2", "space_group": "P-6m2", "property": "Seebeck coefficient against doping and temperature", "of": {"carriers": "holes"}, "method": {"name": "Boltzmann equation at a constant relaxation time, on HSE06's bands with spin–orbit coupling, as our own script fitted them to its levels and r²SCAN's", "program": "The DFT code and BoltzTraP2 26.3.1", "known_error": "In our only tests with gaps over 1 eV in r²SCAN, on three oxides and TiCoSb, whose gaps reach 2.2 eV, it fell short of all 14 measured coefficients, typically by a third. Our checks add no k-points between the lines that a note describes, so a value can occasionally be off by several times what they show, above all where many bands cross near an edge, as in a supercell."}, "notes": ["Each mass is that of one parabolic band with as many holes and the same conductivity or Seebeck coefficient.", "The values without an axis are for grains of all orientations side by side.", "While one sign of carrier conducts, the coefficient depends on how the relaxation time changes with energy, and not on its length. The second set of values has scattering in proportion to the density of states, which in doped crystals missed measurements by more, nearly always falling short, and sometimes had the wrong sign.", "Doping only moves the Fermi level in the static crystal's bands, which is crude at 10²¹ per cm³. Phonon drag and polarons are left out, and whether the crystal can be so doped or so heated isn't calculated.", "The remaining notes are on the crystal's structure and ground state.", "The gap in r²SCAN+rVV10 is typically 20 to 30% too narrow, by our tests."], "structure": {"cell": {"a": 3.169, "c": 19.319}, "sites": [["W", "1a", 0, 0, 0], ["W", "2h", "1/3", "2/3", 0.3233], ["S", "2g", 0, 0, 0.2424], ["S", "2g", 0, 0, 0.4042], ["S", "2h", "1/3", "2/3", 0.0809]], "relaxed_in": "r²SCAN+rVV10", "starting_structure": "a calculated one from the Alexandria database"}, "values": {"net_doping_per_cm3": [1e+18, 1e+19, 1e+20, 1e+21], "seebeck_coefficient_microvolt_per_K": {"300 K": [439, 244, 80, 38], "600 K": [525, 328, 149, 68], "900 K": [590, 393, 211, 92]}, "seebeck_coefficient_with_scattering_by_density_of_states_microvolt_per_K": {"300 K": [395, 204, 65, 20], "600 K": [484, 289, 114, 27], "900 K": [533, 336, 149, 36]}, "seebeck_coefficient_by_axis_microvolt_per_K": {"a": {"300 K": [447, 254, 90, 40], "600 K": [535, 338, 154, 71], "900 K": [596, 399, 213, 96]}, "c": {"300 K": [414, 217, 28, 32], "600 K": [482, 286, 115, 52], "900 K": [561, 366, 202, 73]}}, "conductivity_over_relaxation_time_1e18_per_ohm_m_s": {"300 K": [0.039, 0.39, 3.4, 38], "600 K": [0.036, 0.35, 3.3, 36], "900 K": [0.034, 0.34, 3.3, 35]}, "conductivity_over_relaxation_time_by_axis_1e18_per_ohm_m_s": {"a": {"300 K": [0.043, 0.43, 4.3, 46], "600 K": [0.043, 0.43, 4.3, 45], "900 K": [0.043, 0.43, 4.3, 44]}, "c": {"300 K": [0.031, 0.3, 1.7, 20], "600 K": [0.021, 0.2, 1.4, 18], "900 K": [0.017, 0.17, 1.4, 16]}}, "undoped_seebeck_coefficient_microvolt_per_K": {"900 K": -173}, "undoped_seebeck_coefficient_with_scattering_by_density_of_states_microvolt_per_K": {"900 K": 635}, "undoped_seebeck_coefficient_by_axis_microvolt_per_K": {"a": {"900 K": -179}, "c": {"900 K": -145}}, "undoped_conductivity_over_relaxation_time_1e18_per_ohm_m_s": {"900 K": 0.00044}, "undoped_conductivity_over_relaxation_time_by_axis_1e18_per_ohm_m_s": {"a": {"900 K": 0.00055}, "c": {"900 K": 0.00022}}, "undoped_carriers_of_each_sign_per_cm3": {"900 K": 5900000000000000.0}, "fermi_level_below_the_valence_band_top_eV": {"300 K": [-0.07, 0.0, 0.11, 0.45], "600 K": [-0.19, -0.07, 0.09, 0.44], "900 K": [-0.34, -0.15, 0.06, 0.43]}, "conductivity_mass_in_electron_masses": {"300 K": [0.72, 0.73, 0.83, 0.75], "600 K": [0.79, 0.8, 0.85, 0.78], "900 K": [0.82, 0.83, 0.85, 0.81]}, "seebeck_mass_in_electron_masses": {"300 K": [0.65, 0.65, 0.6, 1.3], "600 K": [0.64, 0.64, 0.65, 1.2], "900 K": [0.71, 0.71, 0.76, 1.1]}, "highest_power_factor_over_relaxation_time_1e10_W_per_m_K2_s": {"300 K": 6.4, "600 K": 18, "900 K": 31}, "doping_at_that_power_factor_per_cm3": {"300 K": 7e+20, "600 K": 8e+20, "900 K": 8e+20}, "seebeck_coefficient_at_that_power_factor_microvolt_per_K": {"300 K": 49, "600 K": 81, "900 K": 105}, "with_a_coefficient_of_at_least_100_microvolt_per_K": {"highest_power_factor_over_relaxation_time_1e10_W_per_m_K2_s": {"300 K": 2.8, "600 K": 11}, "doping_at_that_power_factor_per_cm3": {"300 K": 3e+19, "600 K": 3e+20}, "seebeck_coefficient_at_that_power_factor_microvolt_per_K": {"300 K": 152, "600 K": 100}}, "gap_of_these_bands_eV": 1.59}, "ground_state": {"method": "r²SCAN+rVV10", "program": "dft", "energy_above_hull_meV_per_atom": 8, "magnetic_order": "none"}, "notes_on_the_results": {"notes": ["The bands are r²SCAN's, corrected by a fit to HSE06's own levels at 41 k-points. Near the edges the fit misses a point that is left out of it by about 4 meV, on average.", "The bands have a gap of 1.59 eV, against a gap of 1.18 eV in r²SCAN with spin–orbit coupling.", "The sums count the calculated bands' states within 1.2 eV of the band edges, with BoltzTraP2's limit on the Fermi function's argument (fd._FD_XMAX) set to 60. For the second set, our script finds the mean squared velocity at each energy in bins of 0.005 meV, on up to eight randomly shifted k-meshes.", "BoltzTraP2 interpolated the bands from 467 k-points that symmetry leaves distinct, and misses further points near the edges by about 1 meV. The crystal's lattice planes lie up to 19.3 Å apart, so each k-point near a band edge was put on a line of 16 across the zone, at right angles to those planes. As a check, the sums were repeated with lines of half as many, and with a Fourier series that is smoother from one line to the next, each time with other random shifts. That changes the given tables of Seebeck coefficients and conductivities by 5% or less, with a coefficient's size taken as at least 86 μV/K and at most 500.", "The undoped values hang on the gap, and the coefficient above all on the assumption that electrons and holes have the same relaxation time. At 900 K the two sets disagree even in its sign, so the bands alone don't settle it. At 900 K they hold only for a perfect crystal, since a real one's defects can outnumber so few carriers. At 300 and 600 K so few carriers cross the gap that they aren't given.", "The highest power factor is sought among the dopings of 10¹⁷ to 10²¹ per cm³ that give the coefficient the carriers' own sign, and leave the Fermi level within 0.5 eV of the gap. At 300 and 600 K its coefficient is under 100 μV/K in size, so the carriers' own conduction of heat would leave a poor thermoelectric.", "The remaining notes are on the crystal's structure and ground state.", "The crystal lies 8 meV per atom above another structure of this formula, a measured one (COD 9012191) in space group P6_3/mmc."]}, "run_times": {"this_property": ["r²SCAN single point, 2 runs (9 atoms): 6 s (98 k-points) and 12 s (288 k-points) on 4 vCPUs (AMD EPYC).", "r²SCAN single point with band energies, 3 runs (9 atoms, 98 k-points): from 6 s (bands at 8 k-points) to 14 s (bands at 67 k-points) on 4 vCPUs (AMD EPYC), summing to 29 s.", "r²SCAN+SOC single point with band energies, 3 runs (9 atoms, 98 k-points): from 9 s (bands at 28 k-points) to 22 s (bands at 98 k-points) on 16 vCPUs (AMD EPYC), summing to 43 s.", "r²SCAN+SOC single point with band energies, 2 runs (9 atoms, 98 k-points): 19 s (bands at 7 k-points) and 21 s (bands at 11 k-points) on 4 vCPUs (AMD EPYC).", "Gaussian-process model of a hybrid's correction to the bands, 3 runs: 1 to 2 s each on 4 vCPUs (Intel Xeon), summing to 4 s.", "HSE06+SOC single point with band energies, 2 runs (9 atoms, 36 k-points, light settings): 2.1 min (bands at 19 k-points) and 2.2 min (bands at 15 k-points) on 16 vCPUs (AMD EPYC).", "r²SCAN+SOC single point with band energies, 3 runs (9 atoms, 98 k-points): from 35 s to 48 s (both of those: bands at 111 k-points) on 16 vCPUs (Intel Xeon), summing to 2.2 min.", "BoltzTraP2, band interpolation and Boltzmann transport, 3 runs (9 atoms, 18 bands): from 33 s (263 irreducible k-points) to 70 s (467 irreducible k-points) on 4 vCPUs (AMD EPYC), summing to 2.6 min.", "Together these used 2.2 vCPU-hours."]}}